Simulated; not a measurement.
{"formula": "RbK2PtO4", "space_group": "I-4m2", "property": "band gap", "method": {"name": "HSE06, without phonons or spin–orbit coupling", "program": "dft", "known_error": "In our one test on a magnet of a 4d or 5d metal HSE06's gap was about 2 eV wider than the measured one, and in 44 magnetic insulators of 3d metals it missed by 0.7 eV on average."}, "notes": ["Whether the gap is direct is judged in the zone of the magnetic cell, which is twice as large as the crystal's primitive cell and folds its bands.", "Spin–orbit coupling, which is left out, may change this gap.", "The remaining notes are on the crystal's structure and ground state.", "The magnetic orders were compared without spin–orbit coupling, which is strong on Pt, and can change which is lowest.", "r²SCAN can choose the wrong magnetic order, or give one to a crystal that really has none."], "structure": {"cell": {"a": 6.392, "c": 7.218}, "sites": [["Rb", "2a", 0, 0, 0], ["K", "2b", 0, 0, 0.5], ["K", "2c", 0, 0.5, 0.25], ["Pt", "2d", 0, 0.5, 0.75], ["O", "8h", 0.2916, 0.7916, 0.25]], "relaxed_in": "r²SCAN", "starting_structure": "a calculated one from the Alexandria database"}, "values": {"band_gap_eV": 2.04, "gap_type": "indirect, but nearly direct", "least_direct_gap_eV": 2.06, "band_gap_with_spin_orbit_eV": null, "sizes_of_the_largest_moments_within_atomic_spheres_μB": {"Pt": 0.9, "O": 0.4}}, "ground_state": {"method": "r²SCAN", "program": "dft", "energy_above_hull_meV_per_atom": 3, "band_gap_eV": 0.9, "band_gap_with_spin_orbit_eV": 0.8, "magnetic_order": "antiferromagnetic"}, "notes_on_the_results": {"notes": ["HSE06 with spin–orbit coupling isn't set up here for magnets. The change that the coupling makes in r²SCAN would leave a gap of 1.93 eV, but what it does to this partly filled shell there needn't hold in HSE06."]}, "run_times": {"this_property": ["HSE06 single point (16 atoms, 32 k-points, spin-polarised): 35 s on 16 vCPUs (Intel Xeon)."]}}